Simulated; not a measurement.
{"formula": "Fe6ZnAl", "space_group": "Amm2", "property": "relaxed structure and formation energy", "method": {"name": "r²SCAN", "program": "dft", "known_error": "On magnetic metals in our tests, it missed measured formation enthalpies by 0.08 eV per atom and volumes by 2% on average. Its competing phases and elements may have used any of our builds. Put on one zero, their energies agreed within 0.13 meV per atom in nine of ten, but about one magnetic run in fifty ended in another state."}, "notes": ["The hull is built from a list of measured and predicted phases of these elements, in the same method. Most of those were relaxed by a learned potential and then loosely by DFT, which in a few left the potential's cell as it was.", "In our tests the cohesive energies of 22 transition metals missed by 0.4 eV per atom on average, and a compound carries its elements' errors in proportion.", "The states at the Fermi level are averaged over about 0.1 eV.", "A label such as Fe1 counts that element's sites, in the structure's order.", "The formation energy is relative to ferromagnetic bcc Fe, hcp Zn and fcc Al.", "Our list of phases has no other structure of this formula, so none was compared.", "r²SCAN puts the magnetic metals Cr, Fe and Co too low in energy beside many of their compounds, so one that has been made can seem unstable, most of all where that element is among its competing phases. In our tests, the formation energies of CoSb, Co₂P, Zr₂Co, HfCo₂, FeGe, FeSi and Cr₃Si lay about 0.1 to 0.2 eV per atom above measured ones, but those of Pt's alloys with Cr or Fe (CrPt₃, FePt, FePt₃ and Fe₃Pt) lay about as far below.", "r²SCAN can give a metal moments that are too large, or that the real one lacks, and can choose the wrong order."], "structure": {"cell": {"a": 4.17, "b": 5.505, "c": 8.499}, "sites": [["Fe", "2a", 0, 0, 0], ["Fe", "2b", 0.5, 0, 0.2763], ["Fe", "4d", 0, 0.2409, 0.2471], ["Fe", "4e", 0.5, 0.2449, 0.0326], ["Zn", "2a", 0, 0, 0.4964], ["Al", "2b", 0.5, 0, 0.785]], "relaxed_in": "r²SCAN", "before_relaxation": {"source": "a calculated one from the Alexandria database", "space_group": "Amm2", "cell": {"a": 4.157, "b": 5.44, "c": 8.584}, "sites": [["Fe", "2a", 0, 0, 0], ["Fe", "2b", 0.5, 0, 0.2871], ["Fe", "4d", 0, 0.2421, 0.2422], ["Fe", "4e", 0.5, 0.243, 0.0461], ["Zn", "2a", 0, 0, 0.4922], ["Al", "2b", 0.5, 0, 0.7965]]}}, "values": {"formation_energy_eV_per_atom": -0.067, "energy_above_hull_meV_per_atom": 43, "cohesive_energy_eV_per_atom": 4.2, "band_gap_eV": 0.0, "states_at_fermi_level_per_eV_per_atom": 0.51, "unenhanced_sommerfeld_coefficient_mJ_per_K2_per_mol_of_atoms": 1.2, "density_g_per_cm3": 7.28, "volume_Å3_per_atom": 12.19, "magnetic_order": "ferromagnetic", "kind_of_order_is_decided_in_this_method": true, "net_moment_μB_per_formula_unit": 15.44, "dimensions_of_bonding": 3, "is_polar": true, "nearest_neighbours_Å": {"Fe–Fe": 2.47, "Fe–Al": 2.5, "Fe–Zn": 2.5}, "neighbours": {"Fe1": "8 Fe (2 at 2.48, 4 at 2.50 and 2 at 2.58 Å), 2 Zn at 2.75 Å and 2 Al at 2.77 Å", "Fe2": "8 Fe (2 at 2.47, 4 at 2.48 and 2 at 2.59 Å), 2 Al at 2.75 Å and 2 Zn at 2.80 Å", "Fe3": "8 Fe at 2.48 to 2.85 Å, 2 Zn at 2.50 and 2.56 Å and 2 Al at 2.55 Å", "Fe4": "8 Fe at 2.47 to 2.81 Å, 2 Al at 2.50 and 2.56 Å and 2 Zn at 2.53 Å", "Zn": "12 Fe at 2.50 to 2.80 Å", "Al": "12 Fe at 2.50 to 2.77 Å [distorted anticuboctahedron]"}, "shortest_distances_of_other_pairs_Å": {"Zn–Al": 3.22}, "lowest_mixture_of_other_formulas": [{"formula": "Fe5Al", "space_group": "C2/m", "share_of_atoms": 0.75, "formation_energy_eV_per_atom": -0.138, "structure_is_by_analogy": true}, {"formula": "Fe4Zn9", "space_group": "I-43m", "share_of_atoms": 0.181, "formation_energy_eV_per_atom": -0.031, "structure_is_from": "the Materials Project"}, {"formula": "Fe", "share_of_atoms": 0.069}], "energy_above_that_mixture_meV_per_atom": 43}, "notes_on_the_results": {"notes": ["DFT reaches this structure both by itself and after a learned potential has taken the relaxation's first steps. No distortion of lower symmetry was looked for, except any that an order of spins or orbitals brings, so the crystal may be unstable against one."]}, "run_times": {"relaxation_and_ground_state": ["The learned potential PET-OMat, first guess at the structure, which DFT may not use (8 atoms): 15 s on 4 vCPUs (AMD EPYC).", "r²SCAN single point, 13 runs: from 19 s (8 atoms, 90 k-points, spin-polarised) to 51 s (8 atoms, 360 k-points, spin-polarised, light settings) on 4 vCPUs (Intel Xeon), summing to 8.0 min.", "r²SCAN single point, 18 runs (spin-polarised): from 6 s (16 atoms, 180 k-points, light settings) to 32 s (8 atoms, 864 k-points) on 16 vCPUs, summing to 3.4 min.", "r²SCAN relaxation, 5 runs (spin-polarised): from 10 s (8 atoms, 160 k-points, 5 steps) to 84 s (16 atoms, 210 k-points, 8 steps) on 16 vCPUs, summing to 3.2 min.", "r²SCAN single point with band energies (8 atoms, 864 k-points, bands at 347 k-points, spin-polarised): 79 s on 16 vCPUs (Intel Xeon).", "Together these used 2.6 vCPU-hours."]}}